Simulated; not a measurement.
{"formula": "Bi2O(SO4)2", "space_group": "P-1", "property": "surface energy and band edges", "of": {"face": "(0 1 0)", "termination": "O, with half a plane of O at 0.10 Å, half a plane of O at 0.63 Å and Bi at 0.83 Å beneath it as cut"}, "method": {"name": "r²SCAN on a slab, with HSE06 for the band edges that are marked so", "program": "dft", "known_error": "In our tests on ten faces, ionisation energies were on average 0.4 eV off in HSE06 and 0.8 in r²SCAN, and up to 1.1 and 1.7 too low (MgO), and seven faces' affinities 0.3 and 0.4 eV off on average, and up to 0.9 and 1.2; the surface energy is untested."}, "notes": ["The band edges are the crystal's own, and leave out the face's states in the gap.", "The cut isn't flat, but goes round some atoms.", "The cut breaks 4.2 Bi–O (2.10 to 2.31 Å) bonds per nm², besides 8.3 Bi–O (2.87 to 2.96 Å) contacts, for the two new faces together.", "The slab is bare and stoichiometric. A learned potential (PET-OMat) chose its cut and starting positions, from which r²SCAN relaxed it, with its middle held. A reconstruction may have been missed.", "The remaining notes are on the crystal's structure and ground state.", "With spin–orbit coupling a gap in r²SCAN is usually too narrow, so it needn't be nearer the real one than the gap without."], "caution": "The crystal's structure or ground state is in some doubt; see the notes after the results.", "structure": {"cell": {"a": 6.752, "b": 11.268, "c": 14.283, "alpha": 79.68, "beta": 88.19, "gamma": 89.53}, "sites": [["Bi", "2i", 0.1561, 0.0062, 0.3629], ["Bi", "2i", 0.1679, 0.4571, 0.8447], ["Bi", "2i", 0.2242, 0.1359, 0.8696], ["Bi", "2i", 0.2493, 0.3676, 0.6217], ["Bi", "2i", 0.321, 0.2688, 0.0888], ["Bi", "2i", 0.3195, 0.7034, 0.6257], ["S", "2i", 0.1844, 0.8133, 0.8141], ["S", "2i", 0.2005, 0.314, 0.3298], ["S", "2i", 0.2562, 0.6675, 0.401], ["S", "2i", 0.263, 0.9462, 0.1152], ["S", "2i", 0.3176, 0.5728, 0.0793], ["S", "2i", 0.3354, 0.0822, 0.5839], ["O", "2i", 0.0215, 0.7765, 0.8841], ["O", "2i", 0.0411, 0.2915, 0.404], ["O", "2i", 0.0951, 0.5971, 0.3708], ["O", "2i", 0.1068, 0.8897, 0.0689], ["O", "2i", 0.1071, 0.8706, 0.7199], ["O", "2i", 0.1293, 0.3758, 0.2386], ["O", "2i", 0.1633, 0.6255, 0.1334], ["O", "2i", 0.1832, 0.7876, 0.4147], ["O", "2i", 0.1959, 0.0097, 0.5352], ["O", "2i", 0.1947, 0.3043, 0.7694], ["O", "2i", 0.1811, 0.9776, 0.206], ["O", "2i", 0.2153, 0.1269, 0.6594], ["O", "2i", 0.2266, 0.4677, 0.042], ["O", "2i", 0.2326, 0.2783, 0.9486], ["O", "2i", 0.2533, 0.5237, 0.6871], ["O", "2i", 0.2906, 0.1943, 0.3148], ["O", "2i", 0.2959, 0.703, 0.7941], ["O", "2i", 0.3245, 0.06, 0.0509], ["O", "2i", 0.3233, 0.8918, 0.8497], ["O", "2i", 0.327, 0.6018, 0.4952], ["O", "2i", 0.3646, 0.3808, 0.3634], ["O", "2i", 0.3842, 0.6607, 0.9955], ["O", "2i", 0.4159, 0.1832, 0.5157], ["O", "2i", 0.4225, 0.6781, 0.3308], ["O", "2i", 0.4301, 0.8624, 0.135], ["O", "2i", 0.4826, 0.5243, 0.1399], ["O", "2i", 0.4943, 1.0007, 0.6275]], "relaxed_in": "r²SCAN", "starting_structure": "a measured one from the Crystallography Open Database", "slab": {"atoms": 156, "thickness_A": 22.2, "surface_cell": {"a": 6.75, "b": 14.28, "gamma": 91.8}}}, "values": {"surface_energy_J_per_m2": 0.54, "ionisation_energy_eV": 8.45, "electron_affinity_eV": 4.08, "ionisation_energy_hse06_eV": 9.09, "electron_affinity_hse06_eV": 3.9, "gap_at_face_eV": 3.31, "filled_surface_states_above_valence_top_eV": 0.94, "empty_surface_states_below_conduction_bottom_eV": 0.11, "tensile_surface_stress_averaged_over_directions_N_per_m": 0.7, "outer_atoms_move_out_from_slab_middle_A": {"O": 0.21}}, "ground_state": {"method": "r²SCAN", "program": "dft", "energy_above_hull_meV_per_atom": 0, "magnetic_order": "none"}, "notes_on_the_results": {"notes": ["The values leave out spin–orbit coupling, which takes the crystal's gap from 4.37 to 3.50 eV, and can move both band edges.", "The remaining notes are on the crystal's structure and ground state.", "The ground state's band edges weren't searched for again with spin–orbit coupling, so its gap with that may be too wide.", "Without spin–orbit coupling, a wide gap in r²SCAN of an oxide of Bi is typically within about 10% of the measured edge of absorption."]}, "run_times": {"this_property": ["The learned potential PET-OMat, first guess at the structure, which DFT may not use (78 atoms): 39 s on 4 vCPUs (AMD EPYC).", "The learned potential PET-OMat, screening and relaxations of candidate slabs, 5 runs: from 15 s (at most 128 atoms) to 21 min (at most 200 atoms, 11 faces) on 16 vCPUs, summing to 40 min.", "r²SCAN relaxation in a fixed cell, 5 runs (cell with vacuum): from 69 s (78 atoms, 6 k-points, 10 steps) to 4.1 min (156 atoms, 3 k-points, 15 steps) on 16 vCPUs (AMD EPYC), summing to 13 min.", "r²SCAN single point, 10 runs: from 17 s (78 atoms, 2 k-points, cell with vacuum) to 1.7 min (156 atoms, 6 k-points, cell with vacuum) on 16 vCPUs, summing to 8.3 min.", "r²SCAN single point with band energies, 4 runs: from 17 s (78 atoms, 8 k-points, bands at 1 k-point) to 2.7 min (156 atoms, 6 k-points, bands at 17 k-points, cell with vacuum) on 16 vCPUs (AMD EPYC), summing to 6.1 min.", "HSE06 single point with band energies (78 atoms, 6 k-points, bands at 3 k-points): 58 s on 32 vCPUs (AMD EPYC).", "HSE06 single point (78 atoms, 4 k-points, cell with vacuum): 25 min on 32 vCPUs (AMD EPYC).", "HSE06 single point (78 atoms, 2 k-points, cell with vacuum): 90 min on 16 vCPUs (AMD EPYC).", "Together these used 56 vCPU-hours.", "These runs were for 3 cuts of its faces together."]}}